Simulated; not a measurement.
{"formula": "Cu2MnIn", "space_group": "Fm-3m", "property": "magnetic order and moments", "units": {"net spin moment": "μB per formula unit", "spin moment of Mn": "μB"}, "notes": ["An atom's calculated moment is the spin within a sphere whose radius is about 0.4 of its shortest bond. That isn't what is measured: in an ionic crystal it leaves out part of the ion's spin, a tenth in one test. So no difference from a measured moment is worked out.", "The measured volume is a single paper's, mostly at room temperature, and other papers' can differ from it by 1 or 2%.", "A ground state's magnetic order is among collinear orders.", "A ground state's net spin moment is of the spins alone.", "A ground state's spin moment of Mn is of the spin within an atomic sphere.", "A hybrid's magnetic order is among a few collinear orders from r²SCAN's search.", "The starting structure is a measured one from the Crystallography Open Database, with 4 atoms in the primitive cell.", "Each ground state has the lowest of a few collinear magnetic orders, which needn't be the real crystal's.", "A method without structure_from relaxed the crystal itself. Its time sums all of its runs on this crystal, with any search of magnetic orders. A method with structure_from starts from that ground state, whose runs its time leaves out, and so does one with relaxed_again_from, which then relaxes the crystal by its own method. Runs on elements and free atoms, which many crystals share, are mostly left out too. Machines differ, so like runs' times can differ severalfold. K-points are counted before symmetry."], "calculated": {"the local density approximation": [{"method": "LDA", "program": "our DFT code", "values": {"magnetic order": "ferromagnetic", "net spin moment": 3.49, "spin moment of Mn": 3.3}, "volume_above_measured_percent": -8.8, "vCPU_hours": 0.13, "longest_run": "Our DFT code, LDA single point (16 atoms, 216 k-points, spin-polarised, light settings): 17 s on 4 vCPUs (AMD EPYC)"}], "GGAs": [{"method": "AM05", "program": "VASP 6.6.1", "values": {"magnetic order": "ferromagnetic", "net spin moment": 3.68, "spin moment of Mn": 3.51}, "volume_above_measured_percent": -4.6}, {"method": "BLYP", "program": "our DFT code", "values": {"magnetic order": "ferromagnetic", "net spin moment": 3.74, "spin moment of Mn": 3.68}, "volume_above_measured_percent": 6.9, "vCPU_hours": 0.27, "longest_run": "Our DFT code, BLYP single point (16 atoms, 432 k-points, spin-polarised): 18 s on 16 vCPUs (Intel Xeon)"}, {"method": "PBE", "program": "VASP 6.6.1", "values": {"magnetic order": "ferromagnetic", "net spin moment": 3.73, "spin moment of Mn": 3.64}, "volume_above_measured_percent": 0.9}, {"method": "PBE", "program": "our DFT code", "values": {"magnetic order": "ferromagnetic", "net spin moment": 3.74, "spin moment of Mn": 3.65}, "volume_above_measured_percent": 0.8, "vCPU_hours": 0.22, "longest_run": "Our DFT code, PBE relaxation (8 atoms, 288 k-points, spin-polarised, 6 steps): 17 s on 4 vCPUs (AMD EPYC)"}, {"method": "PBEsol", "program": "our DFT code", "values": {"magnetic order": "ferromagnetic", "net spin moment": 3.65, "spin moment of Mn": 3.51}, "volume_above_measured_percent": -4.7, "vCPU_hours": 0.15, "longest_run": "Our DFT code, PBEsol relaxation (4 atoms, 16×16×16 k-mesh, spin-polarised, 5 steps): 16 s on 4 vCPUs (AMD EPYC)"}, {"method": "PBEsol", "program": "VASP 6.6.1", "values": {"magnetic order": "ferromagnetic", "net spin moment": 3.67, "spin moment of Mn": 3.52}, "volume_above_measured_percent": -4.5}, {"method": "revPBE", "program": "our DFT code", "values": {"magnetic order": "ferromagnetic", "net spin moment": 3.83, "spin moment of Mn": 3.75}, "volume_above_measured_percent": 3.8, "vCPU_hours": 0.29, "longest_run": "Our DFT code, revPBE single point (16 atoms, 432 k-points, spin-polarised): 21 s on 16 vCPUs (Intel Xeon)"}, {"method": "RPBE", "program": "our DFT code", "values": {"magnetic order": "ferromagnetic", "net spin moment": 3.86, "spin moment of Mn": 3.78}, "volume_above_measured_percent": 5.0, "vCPU_hours": 0.17, "longest_run": "Our DFT code, RPBE single point (16 atoms, 128 k-points, spin-polarised, light settings): 15 s on 4 vCPUs (AMD EPYC)"}], "GGAs with dispersion forces": [{"method": "BEEF-vdW", "program": "VASP 6.6.1", "values": {"magnetic order": "ferromagnetic", "net spin moment": 3.9, "spin moment of Mn": 3.83}, "volume_above_measured_percent": 4.6}, {"method": "optB86b-vdW", "program": "VASP 6.6.1", "values": {"magnetic order": "ferromagnetic", "net spin moment": 3.67, "spin moment of Mn": 3.57}, "volume_above_measured_percent": -1.9}, {"method": "optB88-vdW", "program": "VASP 6.6.1", "values": {"magnetic order": "ferromagnetic", "net spin moment": 3.68, "spin moment of Mn": 3.6}, "volume_above_measured_percent": 0.2}, {"method": "PBE+D3", "program": "our DFT code", "values": {"magnetic order": "ferromagnetic", "net spin moment": 3.67, "spin moment of Mn": 3.54}, "volume_above_measured_percent": -3.7, "vCPU_hours": 0.12, "longest_run": "Our DFT code, PBE+D3 relaxation (4 atoms, 16×16×16 k-mesh, spin-polarised, 5 steps): 16 s on 4 vCPUs (AMD EPYC)"}, {"method": "rev-vdW-DF2", "program": "VASP 6.6.1", "values": {"magnetic order": "ferromagnetic", "net spin moment": 3.67, "spin moment of Mn": 3.57}, "volume_above_measured_percent": -1.5}, {"method": "revPBE+D3", "program": "our DFT code", "values": {"magnetic order": "ferromagnetic", "net spin moment": 3.67, "spin moment of Mn": 3.54}, "volume_above_measured_percent": -5.1, "vCPU_hours": 0.12, "longest_run": "Our DFT code, revPBE+D3 relaxation (4 atoms, 16×16×16 k-mesh, spin-polarised, 5 steps): 15 s on 4 vCPUs (AMD EPYC)"}, {"method": "rVV10", "program": "VASP 6.6.1", "values": {"magnetic order": "ferromagnetic", "net spin moment": 3.64, "spin moment of Mn": 3.56}, "volume_above_measured_percent": 1.8}, {"method": "vdW-DF-cx", "program": "VASP 6.6.1", "values": {"magnetic order": "ferromagnetic", "net spin moment": 3.67, "spin moment of Mn": 3.55}, "volume_above_measured_percent": -3.5}, {"method": "vdW-DF2", "program": "VASP 6.6.1", "values": {"magnetic order": "ferromagnetic", "net spin moment": 3.74, "spin moment of Mn": 3.71}, "volume_above_measured_percent": 10.8}, {"method": "vdW-DF3-opt2", "program": "VASP 6.6.1", "values": {"magnetic order": "ferromagnetic", "net spin moment": 3.65, "spin moment of Mn": 3.55}, "volume_above_measured_percent": -2.0}], "meta-GGAs": [{"method": "LAK", "program": "VASP 6.6.1", "values": {"magnetic order": "ferromagnetic", "net spin moment": 4.1, "spin moment of Mn": 4.13}, "volume_above_measured_percent": 6.0}, {"method": "MS2", "program": "VASP 6.6.1", "notes": ["In our tests on magnetic metals, MS2's runs in VASP on one structure settled in states up to 0.17 eV per atom apart."], "values": {"magnetic order": "ferromagnetic", "net spin moment": 3.96, "spin moment of Mn": 3.84}, "volume_above_measured_percent": -2.8}, {"method": "revTPSS", "program": "VASP 6.6.1", "values": {"magnetic order": "ferromagnetic", "net spin moment": 3.76, "spin moment of Mn": 3.62}, "volume_above_measured_percent": -4.5}, {"method": "r²SCAN", "program": "our DFT code", "notes": ["In our tests r²SCAN made most magnetic metals' net moments too large, a few by over half. A weak moment can be several times too large, and even a large one may not be real."], "values": {"magnetic order": "ferromagnetic", "net spin moment": 4.02, "spin moment of Mn": 3.98}, "volume_above_measured_percent": -0.8, "vCPU_hours": 0.18, "longest_run": "Our DFT code, r²SCAN single point (8 atoms, 720 k-points, spin-polarised): 19 s on 4 vCPUs (AMD EPYC)"}, {"method": "r²SCAN", "program": "VASP 6.6.1", "notes": ["In our tests r²SCAN made most magnetic metals' net moments too large, a few by over half. A weak moment can be several times too large, and even a large one may not be real."], "values": {"magnetic order": "ferromagnetic", "net spin moment": 4.06, "spin moment of Mn": 4.0}, "volume_above_measured_percent": -0.6}, {"method": "r²SCAN", "program": "ABINIT 10.8.3", "notes": ["In our tests r²SCAN made most magnetic metals' net moments too large, a few by over half. A weak moment can be several times too large, and even a large one may not be real."], "values": {"magnetic order": "ferromagnetic", "net spin moment": 4.05, "spin moment of Mn": 3.99}, "volume_above_measured_percent": -0.5}, {"method": "r²SCAN+D3", "program": "our DFT code", "notes": ["In our tests, without D3, r²SCAN made most magnetic metals' net moments too large, a few by over half. A weak moment can be several times too large, and even a large one may not be real."], "values": {"magnetic order": "ferromagnetic", "net spin moment": 3.99, "spin moment of Mn": 3.94}, "volume_above_measured_percent": -2.8, "vCPU_hours": 0.3, "longest_run": "Our DFT code, r²SCAN+D3 single point (16 atoms, 128 k-points, spin-polarised, light settings): 19 s on 4 vCPUs (AMD EPYC)"}, {"method": "r²SCAN+D4", "program": "our DFT code", "notes": ["In our tests, without D4, r²SCAN made most magnetic metals' net moments too large, a few by over half. A weak moment can be several times too large, and even a large one may not be real."], "values": {"magnetic order": "ferromagnetic", "net spin moment": 4.01, "spin moment of Mn": 3.95}, "volume_above_measured_percent": -2.0, "vCPU_hours": 0.25, "longest_run": "Our DFT code, r²SCAN+D4 single point (8 atoms, 768 k-points, spin-polarised): 19 s on 4 vCPUs (AMD EPYC)"}, {"method": "r²SCAN+rVV10", "program": "our DFT code", "notes": ["In our tests, without rVV10, r²SCAN made most magnetic metals' net moments too large, a few by over half. A weak moment can be several times too large, and even a large one may not be real."], "values": {"magnetic order": "ferromagnetic", "net spin moment": 4.0, "spin moment of Mn": 3.95}, "volume_above_measured_percent": -2.2, "vCPU_hours": 0.28, "longest_run": "Our DFT code, r²SCAN+rVV10 single point (16 atoms, 128 k-points, spin-polarised, light settings): 16 s on 4 vCPUs (AMD EPYC)"}, {"method": "SCAN", "program": "VASP 6.6.1", "values": {"magnetic order": "ferromagnetic", "net spin moment": 4.05, "spin moment of Mn": 3.99}, "volume_above_measured_percent": -2.0}], "hybrid functionals": [{"method": "B3LYP", "program": "our DFT code", "qualified_as": {"magnetic order": "undecided"}, "notes": ["In a magnetic alloy or element, B3LYP has several states of the d orbitals, and one of lower symmetry may lie below this one. In our tests in HSE06 one did in four of eight such metals, by 0.04 to 0.21 eV per atom. Opposed spins can themselves lower the symmetry and reach such a state, so the difference between the two orders may be off by as much."], "values": {"magnetic order": "ferromagnetic", "net spin moment": 4.21, "spin moment of Mn": 4.24}, "volume_above_measured_percent": 8.0, "vCPU_hours": 12, "longest_run": "Our DFT code, B3LYP relaxation (8 atoms, 216 k-points, spin-polarised, 6 steps): 22 min on 16 vCPUs (Intel Xeon)"}, {"method": "HSE06", "program": "our DFT code", "qualified_as": {"magnetic order": "undecided"}, "notes": ["In a magnetic alloy or element, HSE06 has several states of the d orbitals, and one of lower symmetry may lie below this one. In our tests in HSE06 one did in four of eight such metals, by 0.04 to 0.21 eV per atom. Opposed spins can themselves lower the symmetry and reach such a state, so the difference between the two orders may be off by as much."], "values": {"magnetic order": "ferromagnetic", "net spin moment": 4.48, "spin moment of Mn": 4.35}, "volume_above_measured_percent": 4.4, "vCPU_hours": 6.3, "longest_run": "Our DFT code, HSE06 relaxation (8 atoms, 216 k-points, spin-polarised, 4 steps): 8.8 min on 16 vCPUs (Intel Xeon)"}, {"method": "HSE06+D3", "program": "our DFT code", "qualified_as": {"magnetic order": "undecided"}, "notes": ["In a magnetic alloy or element, HSE06+D3 has several states of the d orbitals, and one of lower symmetry may lie below this one. In our tests in HSE06 one did in four of eight such metals, by 0.04 to 0.21 eV per atom. Opposed spins can themselves lower the symmetry and reach such a state, so the difference between the two orders may be off by as much."], "values": {"magnetic order": "ferromagnetic", "net spin moment": 4.32, "spin moment of Mn": 4.24}, "volume_above_measured_percent": -2.0, "vCPU_hours": 6.2, "longest_run": "Our DFT code, HSE06+D3 relaxation (8 atoms, 216 k-points, spin-polarised, 4 steps): 11 min on 16 vCPUs (Intel Xeon)"}, {"method": "HSEsol", "program": "our DFT code", "qualified_as": {"magnetic order": "undecided"}, "notes": ["In a magnetic alloy or element, HSEsol has several states of the d orbitals, and one of lower symmetry may lie below this one. In our tests in HSE06 one did in four of eight such metals, by 0.04 to 0.21 eV per atom. Opposed spins can themselves lower the symmetry and reach such a state, so the difference between the two orders may be off by as much."], "values": {"magnetic order": "ferromagnetic", "net spin moment": 4.39, "spin moment of Mn": 4.27}, "volume_above_measured_percent": 0.1, "vCPU_hours": 4.2, "longest_run": "Our DFT code, HSEsol relaxation (8 atoms, 216 k-points, spin-polarised, 3 steps): 6.6 min on 16 vCPUs (Intel Xeon)"}, {"method": "PBE0", "program": "our DFT code", "qualified_as": {"magnetic order": "undecided"}, "notes": ["In a magnetic alloy or element, PBE0 has several states of the d orbitals, and one of lower symmetry may lie below this one. In our tests in HSE06 one did in four of eight such metals, by 0.04 to 0.21 eV per atom. Opposed spins can themselves lower the symmetry and reach such a state, so the difference between the two orders may be off by as much."], "values": {"magnetic order": "ferromagnetic", "net spin moment": 4.22, "spin moment of Mn": 4.29}, "volume_above_measured_percent": 3.7, "vCPU_hours": 6.3, "longest_run": "Our DFT code, PBE0 relaxation (8 atoms, 216 k-points, spin-polarised, 4 steps): 9.0 min on 16 vCPUs (AMD EPYC)"}, {"method": "r²SCAN0", "program": "our DFT code", "qualified_as": {"magnetic order": "undecided"}, "notes": ["In a magnetic alloy or element, r²SCAN0 has several states of the d orbitals, and one of lower symmetry may lie below this one. In our tests in HSE06 one did in four of eight such metals, by 0.04 to 0.21 eV per atom. Opposed spins can themselves lower the symmetry and reach such a state, so the difference between the two orders may be off by as much."], "values": {"magnetic order": "ferromagnetic", "net spin moment": 4.66, "spin moment of Mn": 4.46}, "volume_above_measured_percent": 3.2, "vCPU_hours": 5.5, "longest_run": "Our DFT code, r²SCAN0 relaxation (8 atoms, 216 k-points, spin-polarised, 4 steps): 6.8 min on 16 vCPUs (AMD EPYC)"}, {"method": "r²SCANh", "program": "our DFT code", "qualified_as": {"magnetic order": "undecided"}, "notes": ["In a magnetic alloy or element, r²SCANh has several states of the d orbitals, and one of lower symmetry may lie below this one. In our tests in HSE06 one did in four of eight such metals, by 0.04 to 0.21 eV per atom. Opposed spins can themselves lower the symmetry and reach such a state, so the difference between the two orders may be off by as much."], "values": {"magnetic order": "ferromagnetic", "net spin moment": 4.13, "spin moment of Mn": 4.18}, "volume_above_measured_percent": 0.6, "vCPU_hours": 7.3, "longest_run": "Our DFT code, r²SCANh relaxation (8 atoms, 216 k-points, spin-polarised, 4 steps): 14 min on 16 vCPUs (Intel Xeon)"}]}, "without_a_value": [{"methods": ["PBE+U in our DFT code"], "why": "Our set-up doesn't run it: PBE+U's Hubbard U and elements' energies were fitted to oxides, and don't hold in an alloy."}, {"methods": ["r²SCAN-L in VASP"], "why": "Our set-up doesn't run it."}, {"methods": ["OFR2 in VASP"], "why": "Our set-up doesn't run it."}]}